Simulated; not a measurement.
{"fragment": "AlI3", "formula": "AlI3", "covered_by": "PF3*, 3 in the cell, or 3.2 a nm²", "face": "NiAl(110)", "about": "Part of a network of reactions for the thermal atomic layer deposition of NiAl on itself. The slab was cut from the crystal at rev-vdW-DF2's lattice (a = 2.881 Å), and is 6.2 Å thick, with its lowest 50% of atoms held and Al and Ni outermost. In rev-vdW-DF2 it had the lowest surface energy of 8 endings of 5 low-index faces that aren't polar, each in its smallest cell, at chemical potentials midway between those of the film's equilibria with its two neighbouring solids. In rev-vdW-DF2's tests of this slab with Cl, CO and an adatom, a finer k-mesh than the energies' moved an energy of adsorption by up to 0.02 eV (1.2%), a wider cell (where the site was the same) by 0.01 eV (1.1%), and more held layers by 0.04 eV (2.9%), where the percentages are of those energies' mean size.", "method": "Plane-wave PAW DFT in our DFT code. rev-vdW-DF2 made the structures and vibrations, from starts that learned potentials proposed, and r²SCAN+rVV10, optB88-vdW and RPBE are single points on those structures. optB88-vdW is close kin to rev-vdW-DF2, so their agreement shows little. RPBE has no dispersion, so it binds large fragments too weakly, to the slab and to each other. A star marks what is adsorbed. Energies are electronic, with no zero-point energy unless they say so. PET-MAD ran with D3 dispersion. The slab is Al32Ni32, with its lowest 32 atoms held, in a cell of 0.94 nm² by 25 Å, with a dipole correction. Its k-mesh is 2×2 shifted for structures and 3×3 for energies, which are extrapolated from a Gaussian smearing of 0.2 eV. Each energy had a search for lower electronic states. rev-vdW-DF2's also tested for a magnet, and the other methods have spin only where it found one. In a bond or a structure the slab's atoms are marked (s) and the layer's (l), and z is from the slab's highest atom under the layer alone. Atoms count as bonded within 1.22 times the sum of their covalent radii plus 0.1 Å, and hollows of different stacking aren't told apart. Wavenumbers are with the slab held still, so by the reduced mass the stretch of a bond to one of its atoms is too low, by up to about half where that atom is much the lighter. The layer is held still too, so the stretch of a heavy atom's bond to one of its light atoms can be several times too low. The layer's copies are spectators, and whatever the equation names is added to them. Every structure has that same count, which stay whole on the slab but are arranged anew, and its energy is taken against the layer alone, as its own search arranged it, which needn't be the lowest way. What is added can squeeze the spectators into the rest of a small cell, which can cost more than on a wide face at this coverage. Only a metal atom that is added, bare or in a complex, may bond to spectators, and not if one of its ligands is their like. Any other bond to one counts as another species, and so as another step. Whether such a layer would form, or last at a process's temperature, isn't tested here.", "the_layer_alone_in_rev-vdW-DF2": {"copies_by_their_bonds": {"P to 1 Ni": 3}}, "known_errors": ["Against 9 binding energies of H, O and small molecules on Ru, Rh and Ir, derived from measurements, the mean absolute error was 0.33 eV (29% of the mean size) in rev-vdW-DF2, 0.49 (43%) in r²SCAN+rVV10, 0.33 (29%) in optB88-vdW and 0.29 (25%) in RPBE. In rev-vdW-DF2, all of them were too strong. RPBE's error is mostly that of NH₃ and two alkanes, which it binds too weakly or not at all. In rev-vdW-DF2, 7 differences between them of over 0.2 eV (0.61 on average) were 25% off, and 100% had the right sign. So rev-vdW-DF2 missed our pass mark (0.2 eV and 25%, with differences under 50% off and 85% right in sign). Trends between faces are barely tested. No measured case had a halogen, a precursor or a large ligand, or was on Mo or a compound.", "In all 26 whole reactions that were checked against tabulated enthalpies (of metal halides, carbonyls and RuO₄), all four methods put the way from the gaseous precursor to the film too far uphill, by a mean 1.6 to 1.9 eV a molecule (47% to 57% of the mean size). Their spread doesn't show this error, and how it's shared among the steps is unknown.", "That check is of clean faces. Among spectators only two values were checked, water's binding among O on Ru and CO's barrier to burning among O on Rh (with 0.44 of a layer, against the measured 0.5), and the mean absolute error was 0.18 eV (20% of the mean size) in rev-vdW-DF2, 0.33 (37%) in r²SCAN+rVV10, 0.18 (21%) in optB88-vdW and 0.27 (30%) in RPBE. These are too few for a pass.", "A lower arrangement may exist. A fragment that is no step's reactant has seldom had such a start.", "Of 161 random states and tops on covered faces, a search twice as long from another seed found one lower by over 0.1 eV for 29 (18%), by 1.12 eV at most, and only a higher one for 25. It found one for 1 of the 2 that had none.", "In 14 random cases with no spin in the narrower cells, VASP's r²SCAN+rVV10 gave the saddles' heights over their two ends within 0.008 eV of this program's on average (1.0% of their mean size), and 0.04 eV at worst."], "search": "The learned potential PET-MAD relaxed 56 starts, and then 32 changes to the lowest. The starts brought the free molecule down onto the layer or into a hole in it, or took its poses from the clean face, so a lower form may lie behind a barrier. Some were set aside, as it broke up (16 starts); a spectator broke up (4 starts); a spectator rose out of contact with the slab (1 start). Another learned potential relaxed the lowest again. DFT relaxed 4 of the proposed structures.", "reaction": "AlI3(g) → AlI3*", "its_energy_eV": {"covered": {"rev-vdW-DF2": -1.33, "r²SCAN+rVV10": -1.65, "optB88-vdW": -1.33, "RPBE": 0.8, "range": "2.45 eV, 192% of their mean size (0.32 eV without RPBE)", "signs": "differ, but only by RPBE's"}, "clean": {"rev-vdW-DF2": -2.06, "r²SCAN+rVV10": -2.22, "optB88-vdW": -2.06, "RPBE": -0.83}}, "rise_from_the_clean_face_eV": {"rev-vdW-DF2": 0.73, "r²SCAN+rVV10": 0.57, "optB88-vdW": 0.74, "RPBE": 1.63, "range": "1.06 eV, 116% of their mean size (0.17 eV without RPBE)", "signs": "agree"}, "in_rev-vdW-DF2": {"bonded": "Al to 1 Ni; I to 2 Al and 1 Ni; I to 1 Ni", "bonded_on_the_clean_face": "Al to 2 Al and 1 Ni; I to 1 Al (×2); I to 1 Ni", "bonds_to_the_slab_Å": {"Al1–Ni(s)": [2.32], "I2–Ni(s)": [2.76], "I2–Al(s)": [3.0, 3.09], "I3–Ni(s)": [2.67]}, "own_bonds_Å": {"Al1–I2": 2.79, "Al1–I3": 2.69, "Al1–I4": 2.52}, "bader_charge_e": 0.19, "bader_charges_e": {"Al1": 1.78, "I2": -0.49, "I3": -0.46, "I4": -0.63}, "work_function_eV": {"the_layer_alone": 5.2, "with_it": 5.19}, "wavenumbers_cm-1": "39 46 54 65 75 82 86 88 108 190 223 378", "to_the_nearest_spectators_Å": ["I2–P(l) 3.45", "I2–P(l) 3.52", "I3–P(l) 3.68"], "structure_Å": "Al1 0.00 0.00 2.00; I2 2.12 -1.78 2.33; I3 -1.86 -1.89 2.49; I4 0.20 1.01 4.31; Ni(s) -0.17 0.03 -0.31; Al(s) 0.60 -2.40 -0.18; Al(s) 2.31 0.00 -0.19; Ni(s) 3.09 -2.36 -0.18; Ni(s) -1.87 -2.42 -0.13; P(l) 1.43 -5.14 2.04; P(l) 4.96 0.28 2.07; P(l) -3.81 -4.97 2.09"}, "doubts": ["Some of these results are doubtful; see the notes after them."], "notes_on_the_results": {"doubts": ["On PET-MAD 17 of 56 starts of AlI3* broke up, so it may split where it reaches the slab, as most of those starts put it in a ready hole in the layer. Its state is only the lowest that stayed whole.", "On PET-MAD 35 of 112 starts of AlI3* on the clean face broke up, so it may split as it lands. Its state is only the lowest that stayed whole."]}, "run_times": ["a search for a fragment's layers with the learned potential PET-MAD (96 atoms): 1,125 s on 16 vCPUs (AMD EPYC).", "anneals by molecular dynamics, and relaxations with a learned potential, and not DFT (76 atoms): 105 s on one shared H100.", "relaxations with a learned potential, and not DFT, 2 runs (76 to 80 atoms): 1 s each on one shared H100.", "rev-vdW-DF2 relaxation of a slab in our DFT code, 9 runs (76 to 80 atoms): 41 to 121 s each on 16 vCPUs (AMD EPYC, Intel Xeon).", "rev-vdW-DF2 single point on a slab in our DFT code, with a search for lower electronic states, 7 runs (76 to 80 atoms): 14 to 370 s each on 16 vCPUs (AMD EPYC, Intel Xeon).", "a search for a fragment's poses with the learned potential PET-MAD (68 atoms): 404 s on 16 vCPUs (AMD EPYC).", "a search for a fragment's poses among spectators with the learned potential PET-MAD (80 atoms): 737 s on 16 vCPUs (Intel Xeon).", "r²SCAN+rVV10 single point on a slab in our DFT code, with a search for lower electronic states, 4 runs (76 to 80 atoms): 190 to 245 s each on 16 vCPUs (AMD EPYC, Intel Xeon).", "optB88-vdW single point on a slab in our DFT code, with a search for lower electronic states, 4 runs (76 to 80 atoms): 31 to 60 s each on 16 vCPUs (AMD EPYC, Intel Xeon).", "RPBE single point on a slab in our DFT code, with a search for lower electronic states, 4 runs (76 to 80 atoms): 26 to 120 s each on 16 vCPUs (AMD EPYC, Intel Xeon).", "rev-vdW-DF2 force constants of an adsorbate by finite differences in our DFT code (80 atoms): 888 s on 16 vCPUs (Intel Xeon).", "rev-vdW-DF2 relaxation with a molecule's height held in our DFT code, with the learned potential PET-MAD choosing the steps, 2 runs (80 atoms): 224 to 715 s each on 16 vCPUs (Intel Xeon)."]}